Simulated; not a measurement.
{"formula": "TiO", "space_group": "P1", "property": "refractive index and optical absorption", "method": {"name": "r²SCAN+U by independent particles, moved to HSE06's gap, without excitons, local fields, phonons or spin–orbit coupling", "program": "dft", "known_error": "We have no test on magnets, and in our tests on 54 other crystals with direct gaps over 1.2 eV, it missed the refractive index measured below the gap by 3% on average."}, "notes": ["In a magnet one shift for all transitions is crude, and those within an ion's own shell, which colour many such crystals, are missing.", "HSE06 can hold up moments and open a false gap in a compound that is really a metal, as many with one d electron or a mixed valence are.", "The onsets share the error of HSE06's gap. In our tests on seven magnetic oxides of Ti or V, HSE06's gap was 0.9 to 2.2 eV wider than the measured one.", "Coordinates of k are in the reciprocal axes of the conventional cell.", "The remaining notes are on the crystal's structure and ground state.", "r²SCAN+U can choose the wrong magnetic order, or give one to a crystal that really has none.", "A U can give moments to a compound with one d electron that really has none, as it does the metal SrVO₃, and VO₂, whose ions really pair."], "caution": "Some of these results are doubtful; see the notes after them.", "values": {"refractive_index_at_long_wavelengths": 3.67, "electronic_permittivity": 13.5, "refractive_index_at_589_nm": 3.65, "refractive_index_at_589_nm_by_polarisation": {"at 48° from c": 2.94, "at 34° from a": 3.79, "at 53° from c": 4.15}, "birefringence_at_long_wavelengths": 0.271, "birefringence_at_589_nm": 1.206, "abbe_number": null, "onset_of_direct_absorption_at_1_per_μm_eV": 1.07, "onset_above_band_gap_eV": 0.44, "onset_of_direct_absorption_at_10_per_μm_eV": 1.33, "direct_absorption_at_589_nm_per_μm": 51, "efficiency_of_an_ideal_solar_cell_0.5_μm_thick_by_direct_absorption_percent": 14.8}, "measured": ["Measured on TiO (Fm-3m): refractive index 2.1 (at 550 nm, sputtered film)."], "structure": {"cell": {"a": 5.268, "b": 5.218, "c": 5.952, "alpha": 105.46, "beta": 89.62, "gamma": 100.75}, "sites": [["Ti", "1a", 0, 0, 0], ["Ti", "1a", 0.0043, 0.0068, 0.4846], ["Ti", "1a", 0.2346, 0.4862, 0.3704], ["Ti", "1a", 0.2799, 0.499, 0.8458], ["Ti", "1a", 0.5284, 0.9892, 0.2334], ["Ti", "1a", 0.7524, 0.4692, 0.5949], ["Ti", "1a", 0.7574, 0.4552, 0.1136], ["O", "1a", 0.1092, 0.7327, 0.6772], ["O", "1a", 0.1284, 0.7385, 0.1728], ["O", "1a", 0.3738, 0.2486, 0.0588], ["O", "1a", 0.3863, 0.2311, 0.532], ["O", "1a", 0.6422, 0.7254, 0.4094], ["O", "1a", 0.6471, 0.7285, 0.9294], ["O", "1a", 0.9021, 0.2484, 0.8015]], "relaxed_in": "r²SCAN+U (U = 1.4 eV on Ti)", "starting_structure": "a calculated one from the Open Quantum Materials Database"}, "ground_state": {"method": "r²SCAN+U", "program": "dft", "energy_above_hull_meV_per_atom": 49, "magnetic_order": "ferrimagnetic"}, "notes_on_the_results": {"notes": ["Those differ slightly, which adds to the error of any difference between the runs, and can by itself fail a check.", "Every transition is moved up by 0.29 eV, which makes the least direct gap 1.04 eV, as in HSE06. The band gap in HSE06 is 0.64 eV, and without a phonon or the flip of a spin nothing is absorbed between the two.", "The transition across r²SCAN+U's least direct gap, at the zone-boundary point k = (0.5, 0, 0), is weak: its Kane energy 2|p|²/m is 0.12 eV, as a mean over polarisations. No transition at that point up to 3.0 eV higher has a mean Kane energy of 1 eV.", "The polarisations' onsets lie close together: their spread, from where one reaches 1 per μm to where all do, is 0.06 eV.", "Up to 8 eV, the mean ε₂, smoothed by 0.1 eV, has a peak of 16 at 2.1 eV.", "Light of 589 nm lies above the direct gap, so the index there is the real part of a complex one, which we haven't tested and which can change fast with the wavelength. The mean index doesn't rise from 656 nm to 486, where it is 3.85 and 2.68, so it has no Abbe number.", "Sunlight (AM1.5G) offers 61.2 mA/cm² above the band gap of 0.64 eV, of which a film 500 nm thick on a mirror, with no reflection at its front, absorbs 45.1 by direct transitions. With only the radiative loss of a perfect absorber with that gap, a film's efficiency would be 14.8%.", "The remaining notes are on the crystal's structure and ground state.", "Another structure of this formula, one from the Materials Project in space group P-62m, lies 36 meV per atom below the crystal.", "The lowest calculated mixture of competing phases rests on the fitted energy of Ti, with which that metal's compounds are usually off by 0.1 eV for each of its atoms, and seldom by over 0.3. Alloys and other metal-rich compounds of Ti are left out in r²SCAN+U, and one of them might lower the mixture."]}, "run_times": {"this_property": ["HSE06 single point with band energies (14 atoms, 48 k-points, bands at 6 k-points, spin-polarised): 17 min on 16 vCPUs (Intel Xeon).", "PBEsol+U single point, 2 runs (14 atoms, 18 k-points, spin-polarised): 17 to 20 s each on 4 vCPUs (Intel Xeon).", "PBEsol+U search for the lowest filling of the orbitals (14 atoms, 18 k-points, spin-polarised, light settings): 84 s on 4 vCPUs (Intel Xeon).", "HSE06 single point with band energies (14 atoms, 48 k-points, bands at 6 k-points, spin-polarised): 90 s on 16 vCPUs (Intel Xeon).", "r²SCAN+U single point with independent-particle optics (14 atoms, 280 k-points, 140-point k-mesh for the optics, 136 bands, k·p interpolation between the k-points, spin-polarised): 2.7 min on 16 vCPUs (Intel Xeon).", "r²SCAN+U single point with independent-particle optics (14 atoms, 280 k-points, 1 k-point for the optics, 53 empty bands, spin-polarised): 3.4 min on 16 vCPUs (Intel Xeon).", "Together these used 6.7 vCPU-hours."]}}